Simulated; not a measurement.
{"formula": "Lu3Mg2MnS8", "space_group": "R-3m", "property": "relaxed structure and formation energy", "method": {"name": "r²SCAN", "program": "dft", "known_error": "On magnetic metals in our tests, it missed measured formation enthalpies by 0.08 eV per atom and volumes by 2% on average. Its competing phases and elements may have used any of our builds. Put on one zero, their energies agreed within 0.13 meV per atom in nine of ten, but about one magnetic run in fifty ended in another state."}, "notes": ["A learned potential took the relaxation's first steps, and DFT finished it. No distortion of lower symmetry was looked for, except any that an order of spins or orbitals brings, so the crystal may be unstable against one.", "The hull is built from a list of measured and predicted phases of these elements, in the same method. Most of those were relaxed by a learned potential and then loosely by DFT, which in a few left the potential's cell as it was.", "In our tests the cohesive energies of 22 transition metals missed by 0.4 eV per atom on average, and a compound carries its elements' errors in proportion.", "The states at the Fermi level are averaged over about 0.1 eV.", "A label such as S1 counts that element's sites, in the structure's order.", "Our list of phases has no other structure of this formula, so none was compared.", "The relaxed crystal is itself among the listed phases, one from the Materials Project.", "Without a U, r²SCAN can turn an insulating sulfide or selenide with moments into a metal, as r²SCAN did GaV₄S₈ in our tests, though most such metals had no gap in HSE06 either.", "r²SCAN can give a metal moments that are too large, or that the real one lacks, and can choose the wrong order."], "caution": "Some of these results are doubtful; see the notes after them.", "structure": {"cell": {"a": 7.673, "c": 18.514}, "sites": [["Lu", "9d", 0.5, 0, 0.5], ["Mg", "6c", 0, 0, 0.375], ["Mn", "3a", 0, 0, 0], ["S", "6c", 0, 0, 0.2444], ["S", "18h", 0.1546, 0.8454, 0.0804]], "relaxed_in": "r²SCAN", "before_relaxation": {"source": "a calculated one from the Materials Project", "space_group": "R-3m", "cell": {"a": 7.707, "c": 18.542}, "sites": [["Lu", "9d", 0.5, 0, 0.5], ["Mg", "6c", 0, 0, 0.3755], ["Mn", "3a", 0, 0, 0], ["S", "6c", 0, 0, 0.2443], ["S", "18h", 0.1539, 0.8461, 0.0804]]}}, "values": {"formation_energy_eV_per_atom": -1.849, "energy_above_hull_meV_per_atom": 50, "cohesive_energy_eV_per_atom": 4.94, "band_gap_eV": 0.0, "states_at_fermi_level_per_eV_per_atom": 0.2, "unenhanced_sommerfeld_coefficient_mJ_per_K2_per_mol_of_atoms": 0.47, "density_g_per_cm3": 4.67, "volume_Å3_per_atom": 22.48, "magnetic_order": "ferromagnetic", "kind_of_order_is_decided_in_this_method": true, "net_moment_μB_per_formula_unit": 4.0, "dimensions_of_bonding": 3, "is_polar": false, "nearest_neighbours_Å": {"Mg–S": 2.42, "Mn–S": 2.54, "Lu–S": 2.64}, "neighbours": {"Lu": "6 S (2 at 2.64 and 4 at 2.67 Å) [LuS₆ octahedron, angles 84 to 96°]", "Mg": "4 S (1 at 2.42 and 3 at 2.48 Å) [MgS₄ tetrahedron]", "Mn": "6 S at 2.54 Å [MnS₆ octahedron]", "S1": "1 Mg at 2.42 Å and 3 Lu at 2.64 Å", "S2": "1 Mg at 2.48 Å, 1 Mn at 2.54 Å and 2 Lu at 2.67 Å"}, "shortest_distances_of_other_pairs_Å": {"Lu–Mn": 3.8, "Lu–Lu": 3.84}, "lowest_mixture_of_other_formulas": [{"formula": "Lu2MgS4", "space_group": "Fd-3m", "share_of_atoms": 0.75, "formation_energy_eV_per_atom": -2.153, "structure_is_from": "the Materials Project"}, {"formula": "MnS2", "space_group": "P-3m1", "share_of_atoms": 0.107, "formation_energy_eV_per_atom": -0.782, "structure_is_by_analogy": true}, {"formula": "MgS", "space_group": "Fm-3m", "share_of_atoms": 0.071, "formation_energy_eV_per_atom": -1.677, "structure_is_from": "the Materials Project"}, {"formula": "MnS", "space_group": "F-43m", "share_of_atoms": 0.071, "formation_energy_eV_per_atom": -1.12, "structure_is_from": "the Materials Project"}], "energy_above_that_mixture_meV_per_atom": 50}, "notes_on_the_results": {"notes": ["Through its 6 S, Lu shares edges with 4 Lu and 2 Mn, and corners with 6 Mg. Through its 4 S, Mg shares corners with 9 Lu and 3 Mn. Through its 6 S, Mn shares edges with 6 Lu, and corners with 6 Mg.", "The formation energy is relative to hcp Lu (ferromagnetic in r²SCAN, unlike the real metal; the moments lower that metal by about 25 meV per Lu atom), hcp Mg, antiferromagnetic δ-Mn (lower in r²SCAN than its usual form) and orthorhombic S₈.", "The MnS in the mixture lies 45 meV per atom below its usual form, which is in space group Fm-3m (COD 9008675).", "The Mn ions lie on a symmetry axis and, by a rough count from the net moment, may have their d level partly filled. Uniform strains that split it led to no clearly lower state, but no run started from a Jahn–Teller distortion that alternates from ion to ion. So r²SCAN could have missed a gap that needs such a distortion, or an order of the orbitals or charges.", "It has no gap, as the valence and conduction bands overlap, by at least 0.29 eV."]}, "run_times": {"relaxation_and_ground_state": ["The learned potential PET-OMat, first guess at the structure, which DFT may not use (14 atoms): 10 s on 4 vCPUs (AMD EPYC).", "r²SCAN single point, 6 runs (14 atoms, spin-polarised): from 18 s (3×3×3 k-mesh) to 34 s (128 k-points, light settings) on 4 vCPUs (Intel Xeon), summing to 2.8 min.", "r²SCAN single point, 9 runs (spin-polarised): from 12 s (28 atoms, 64 k-points, light settings) to 3.5 min (56 atoms, 128 k-points) on 16 vCPUs, summing to 8.2 min.", "r²SCAN relaxation (14 atoms, 5×5×5 k-mesh, spin-polarised, 5 steps): 29 s on 16 vCPUs (Intel Xeon).", "r²SCAN single point with band energies, 3 runs (14 atoms, 8×8×8 k-mesh, spin-polarised): from 27 s (bands at 11 k-points) to 44 s (bands at 101 k-points) on 16 vCPUs (Intel Xeon), summing to 1.8 min.", "Together these used 3.0 vCPU-hours."]}}